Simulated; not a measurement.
{"formula": "AcAmB12", "space_group": "P4/mmm", "property": "electric field gradients and quadrupole couplings", "method": {"name": "r²SCAN", "program": "dft", "known_error": "In our tests on 74 crystals, none a known magnet or with a U, 83 quadrupole couplings lay typically 10% from the measured ones, but small ones can be far off, and in four salts with nearly degenerate d orbitals Fe's Mössbauer splittings were mostly 1.6 to 3 times too large."}, "notes": ["The gradients are for atoms at rest. Vzz is the tensor's principal value of largest size. A coupling is the size of eQVzz/h, for the isotope's tabulated quadrupole moment Q (Stone, IAEA, INDC(NDS)-0833, 2021). A site's number counts its element's sites in the structure's order.", "Spin–orbit coupling is left out, which can move the gradients at and beside Am. In our tests it moved some heavy elements' by next to nothing, and Bi's in Bi₂Se₃ by over half.", "We haven't compared a gradient at Ac with measurement, so the known error doesn't cover it.", "The gradients are those of the magnetic state, whose order, uneven filling of the orbitals or slight distortion can give a site a gradient or an asymmetry that the structure's symmetry forbids. Where it makes a site's atoms differ, the largest is given. An NQR line leaves out the hyperfine field of that order, which would split it.", "The remaining notes are on the crystal's structure and ground state.", "Nearly all the compounds of Am from which the hull is built are copies of like elements' compounds, so a missing competing phase is likelier than usual.", "A partly filled 5f shell has several states in r²SCAN, and a calculation can end in one that is up to 0.1 eV per atom above the lowest, with another gap and another ranking of the magnetic orders. In our tests, r²SCAN's volumes for metals with moments on americium ran from 4 to 15% too large. In our tests against measurement, r²SCAN bound trivalent americium too weakly, by about 0.8 eV for each Am atom, and tetravalent by 0.4. So it can make americium divalent where it really isn't.", "The ground state's moments on americium are the spins alone, without the orbital moments that spin–orbit coupling brings. In trivalent americium, the usual kind, the orbital moment cancels the spin, so americium may really have no moment.", "DFT can miss strong correlation in the 5f bands of americium, so the real states at the Fermi level may be quite different.", "r²SCAN can give a metal moments that are too large, or that the real one lacks, and can choose the wrong order."], "caution": "Some of these results are doubtful; see the notes after them.", "structure": {"cell": {"a": 4.174, "c": 8.341}, "sites": [["Ac", "1a", 0, 0, 0], ["Am", "1b", 0, 0, 0.5], ["B", "2h", 0.5, 0.5, 0.1018], ["B", "2h", 0.5, 0.5, 0.4007], ["B", "8t", 0.201, 0.5, 0.2526]], "relaxed_in": "r²SCAN", "starting_structure": "a guess, made by putting other elements into another crystal's structure, with its cell estimated from like compounds, by learned potentials and a fit to DFT's volumes"}, "values": {"sites": {"Ac": {"Vzz_1e21_V_per_m2": -0.88, "asymmetry": 0.18}, "Am": {"Vzz_1e21_V_per_m2": null}, "B1": {"Vzz_1e21_V_per_m2": -0.82, "asymmetry": 0.01, "Vzz_axis": "along c (towards a neighbouring B)", "isotope": "11B", "quadrupole_coupling_size_MHz": 0.809, "highest_NQR_line_MHz": 0.404}, "B2": {"Vzz_1e21_V_per_m2": -1.19, "asymmetry": 0.01, "Vzz_axis": "along c (towards a neighbouring B)", "isotope": "11B", "quadrupole_coupling_size_MHz": 1.17, "highest_NQR_line_MHz": 0.583}, "B3": {"Vzz_1e21_V_per_m2": -1.0, "asymmetry": 0.0, "Vzz_axis": "at right angles to c (towards a neighbouring B)", "isotope": "11B", "quadrupole_coupling_size_MHz": 0.986, "highest_NQR_line_MHz": 0.493}}}, "ground_state": {"method": "r²SCAN", "program": "dft", "energy_above_hull_meV_per_atom": 0, "magnetic_order": "antiferromagnetic"}, "notes_on_the_results": {"notes": ["In 10²¹ V/m², Vzz comes out as −0.45 (asymmetry 0.87) at Am. That isn't given as a value, since the f shell may be partly filled, and this calculation can't be relied on for which of its orbitals are filled.", "By Löwdin's projections, B1's p orbital along the axis of Vzz holds 0.88 electrons, and the two across it 0.78 each on average; B2's p orbital along the axis of Vzz holds 0.91 electrons, and the two across it 0.77 each on average; B3's p orbital along the axis of Vzz holds 0.90 electrons, and the two across it 0.78 each on average. These counts move charge from anions to cations, so they compare only between sites with like neighbours, and to about 0.03 electron. In our tests an imbalance of under 0.2 electron followed the gradient poorly.", "At Ac, a coarser mesh of k-points may change the gradient by up to a quarter, or by 0.04 × 10²¹ V/m² where it is small.", "Where the asymmetry is near 1, Vzz's sign and axis say little.", "The remaining notes are on the crystal's structure and ground state.", "Spin–orbit coupling takes the ground state's density of states at the Fermi level from 0.09 to 0.12 per eV per atom."]}, "run_times": {"this_property": ["r²SCAN single point with electric field gradients, 2 runs (28 atoms, spin-polarised): 24 s (192 k-points) and 31 s (324 k-points) on 16 vCPUs (Intel Xeon).", "r²SCAN single point (28 atoms, 288 k-points, spin-polarised): 35 s on 16 vCPUs (Intel Xeon).", "Together these used 24 vCPU-minutes."]}}